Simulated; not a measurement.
{"material": "AuCu₃ on ZnO(0001)", "family": "contacts to zinc oxide and gallium oxide", "design": {"semiconductor": "ZnO", "face": "(0001)", "contact": "AuCu3"}, "name": "AuCu₃ on ZnO(0001)", "semiconductor": "ZnO", "semiconductor_face": "(0001)", "contact": "AuCu3", "contact_structure": "relaxed from COD 9013496", "contact_space_group": "Pm-3m", "spin": "none, so any magnetic order is left out", "terminating_element": null, "segregated_element": null, "method": "Periodic cells of alternating semiconductor and contact, each with two interfaces and its own orientation of the contact, which takes the strain. The learned potential PET-MAD chose each cell's endings and arrangement. Our DFT code then relaxed all but the semiconductor's middle in r²SCAN (PAW, 480 eV). A barrier joins r²SCAN's Fermi level to the bulk's HSE06 band edges through the electrostatic potential in that middle, with spin–orbit coupling in the valence edge. It is the named face's, and the interface energy is the mean of that face's and the opposite one's. The interface energy is against the bulk semiconductor and the strained contact, whose strain energy is the learned potential's, at the chemical potentials given, and against the pure element for any added atoms. A relaxation has settled once its forces are under 0.12 eV/Å and the next step promises under 0.03 eV, or once they are under 0.35 eV/Å and two steps have gained under 0.03 eV.", "check_against_measurements": {"summary": "This method failed its comparison with measurements on such contacts. Against published electron barriers of 28 contacts on ZnO and β-Ga₂O₃, it was 0.57 eV off (root mean square), and 0.28 eV too low on average. The difference between two contacts was 0.75 eV off, which is worse than the 0.25 eV of predicting none, as it makes barriers vary with the metal far more than measured ones do. Compounds and interface energies are unchecked. That comparison came before the search was made to favour stoichiometric faces, and a rerun of most of its cases was still worse than predicting none. The calculated gaps of ZnO and β-Ga₂O₃ are only 2.50 and 4.19 eV, against a measured 3.35 (as quoted in Allen's thesis, University of Canterbury, 2008) and 4.88 (as quoted by Mock et al., Physical Review B 96, 245205, 2017), so hole barriers are probably too low. So these values are this method's, and aren't known to be a real contact's.", "properties": {}}, "notes": ["on this polar face the barrier is rough, as the potential's slope in the semiconductor's middle is followed in a straight line to the face", "every interface is clean and at 0 K; the search lets the outer 3 to 4 Å of each crystal mix, which for a reactive metal can take up most or all of the contact, as that may be only 11 Å thick", "the search is short and can miss the lowest arrangement, and the barriers have no image lowering or band bending", "the k-mesh is shifted to leave out the zone's centre, so states at a band's very edge aren't sampled; a negative barrier means that the Fermi level lies in the band, and its size is rough", "VASP supplied the band edges' small steps from the k-mesh to the true extrema, and the spin–orbit shift", "the search could add or remove outer atoms, so the element that meets the contact needn't be the one that usually ends this face"], "caution": "Some of these results are doubtful; see the notes after them.", "electron_barrier_eV": -0.25, "hole_barrier_eV": 2.75, "hse06_band_gap_eV": 2.5, "interface_energy_J_per_m2": 1.16, "values_are": "means over the cells", "cells_without_a_result": 0, "barrier_standard_error_eV": 0.29, "barrier_standard_error_is": "from these cells' scatter", "chemical_potentials_against_the_elements_eV": {"Zn": -1.64, "O": -1.64, "Au": -0.08, "Cu": -0.03}, "cells": [{"contact_face": "(100)", "contact_strains_percent": [6.2, 2.2], "area_angstrom2": 45.4, "formula": "Au12Cu40O44Zn40", "electron_barrier_eV": -0.54, "hole_barrier_eV": 3.04, "interface_energy_J_per_m2": 1.19, "rough_electron_barrier_at_the_opposite_face_eV": 0.65, "k_mesh": [6, 4, 1], "largest_force_eV_per_angstrom": 0.076, "relaxation_settled": true, "thickest_mixed_layer_angstrom": 0.6, "contact_atoms": 52, "contact_atoms_over_3.6_angstrom_from_the_semiconductors": 36, "structure_from_the_learned_potential": {"lattice_angstrom": [[0.0, 5.61, 0.0], [-8.097, -2.805, 0.0], [2.96, -1.065, 37.794]], "species": ["Cu", "Cu", "Cu", "Au", "Au", "Au", "Cu", "Cu", "Cu", "Cu", "Cu", "O", "O", "O", "O", "O", "Zn", "Zn", "Zn", "Zn", "Zn", "O", "O", "O", "O", "O", "Zn", "Zn", "Zn", "Zn", "Zn", "O", "O", "O", "O", "O", "Zn", "Zn", "Zn", "Zn", "Zn", "O", "O", "O", "O", "O", "Zn", "Zn", "Zn", "Zn", "Zn", "O", "O", "O", "O", "O", "Zn", "Zn", "Zn", "Zn", "Zn", "O", "O", "O", "O", "O", "Zn", "Zn", "Zn", "Zn", "Zn", "O", "O", "O", "O", "O", "Zn", "Zn", "Zn", "Zn", "Zn", "O", "O", "O", "Zn", "Zn", "O", "O", "Zn", "Zn", "Zn", "O", "O", "O", "Cu", "Cu", "Cu", "Cu", "Cu", "O", "Au", "Au", "Au", "Cu", "Cu", "Cu", "Cu", "Cu", "Cu", "Cu", "Cu", "Cu", "Cu", "Au", "Cu", "Au", "Cu", "Au", "Cu", "Cu", "Cu", "Cu", "Cu", "Cu", "Cu", "Au", "Cu", "Au", "Cu", "Au", "Cu", "Cu", "Cu", "Cu", "Cu", "Cu"], "cartesian_positions_angstrom": [[-1.887, 4.298, -14.352], [-4.582, 1.387, -14.346], [-7.288, -1.364, -14.287], [-4.564, -1.38, -14.278], [-1.912, 1.46, -14.267], [-7.283, 1.445, -14.246], [-3.228, 0.016, -12.592], [-5.724, 2.725, -12.555], [-6.001, -0.049, -12.557], [-0.49, 0.118, -12.554], [-0.739, 2.975, -12.547], [-4.909, 2.796, -10.789], [-1.564, 2.81, -10.789], [-3.239, -0.002, -10.694], [-0.014, 5.602, -10.688], [-6.463, -0.012, -10.685], [-3.233, 1.916, -10.233], [-4.842, -0.977, -10.098], [-1.633, 4.645, -10.088], [-6.498, 1.847, -10.068], [-8.082, -0.953, -10.068], [-3.236, 1.888, -8.222], [-4.852, -0.94, -8.132], [-1.623, 4.672, -8.126], [-6.477, 1.868, -8.111], [-0.0, 1.869, -8.109], [-3.24, 0.032, -7.539], [-4.839, 2.797, -7.516], [-1.637, 2.798, -7.513], [-6.47, -0.009, -7.496], [-0.005, 5.603, -7.492], [-6.476, -0.0, -5.523], [-3.239, 0.008, -5.553], [-4.854, 2.804, -5.539], [-0.001, -0.0, -5.52], [-1.624, 2.805, -5.536], [-0.003, 1.872, -4.907], [-4.851, -0.935, -4.911], [-6.474, 1.872, -4.907], [-1.628, 4.675, -4.911], [-3.239, 1.867, -4.904], [0.0, 1.87, -2.929], [-4.858, -0.935, -2.929], [-6.478, 1.87, -2.929], [-1.619, 4.675, -2.929], [-3.239, 1.87, -2.929], [-6.478, 0.0, -2.296], [-3.239, 0.0, -2.296], [-4.858, 2.805, -2.296], [0.0, 0.0, -2.296], [-1.619, 2.805, -2.296], [-6.478, 0.0, -0.316], [-3.239, 0.0, -0.316], [-4.858, 2.805, -0.316], [0.0, 0.0, -0.316], [-1.619, 2.805, -0.316], [0.0, 1.87, 0.316], [-4.858, -0.935, 0.316], [-6.478, 1.87, 0.316], [-1.619, 4.675, 0.316], [-3.239, 1.87, 0.316], [0.0, 1.87, 2.296], [-4.858, -0.935, 2.296], [-6.478, 1.87, 2.296], [-1.619, 4.675, 2.296], [-3.239, 1.87, 2.296], [-6.478, 0.0, 2.929], [-3.239, 0.0, 2.929], [-4.858, 2.805, 2.929], [0.0, 0.0, 2.929], [-1.619, 2.805, 2.929], [-6.472, 0.011, 4.925], [-3.268, 0.001, 4.937], [-4.867, 2.816, 4.926], [0.024, 0.002, 4.937], [-1.621, 2.795, 4.916], [0.011, 1.885, 5.505], [-4.89, -0.946, 5.555], [-6.451, 1.859, 5.555], [-1.622, 4.675, 5.426], [-3.253, 1.885, 5.503], [-8.086, -0.931, 7.506], [-3.251, 1.874, 7.503], [-1.624, 4.703, 7.436], [-3.255, -0.0, 7.897], [-8.093, 2.804, 7.899], [-4.886, -0.938, 7.579], [-6.459, 1.868, 7.578], [-1.623, 2.817, 8.093], [-6.508, 0.003, 8.27], [-4.836, 2.804, 8.264], [-1.612, 3.061, 9.965], [-4.684, 2.76, 10.192], [-6.646, -0.028, 10.2], [-1.611, 4.726, 10.618], [-5.461, -1.305, 11.077], [-5.878, 1.513, 11.114], [-0.102, 1.927, 10.886], [-3.133, 1.92, 10.885], [-1.616, 0.816, 11.219], [-7.032, 3.153, 12.873], [-4.31, 0.334, 12.871], [-1.623, 3.256, 12.962], [-7.026, 0.336, 13.01], [-4.323, 3.136, 13.001], [-1.623, 0.359, 13.128], [-0.259, 1.795, 14.7], [-5.658, -1.043, 14.669], [-5.688, 1.764, 14.666], [-2.993, 1.796, 14.695], [-3.009, 4.57, 14.712], [-0.242, 4.575, 14.714], [-7.019, 0.371, 16.467], [-7.011, 3.186, 16.463], [-4.33, 3.174, 16.468], [-4.334, 0.382, 16.458], [-1.626, 0.376, 16.416], [-1.626, 3.18, 16.485], [-0.279, 1.768, 18.224], [-5.669, -1.021, 18.23], [-5.674, 1.775, 18.232], [-2.978, 1.767, 18.225], [-2.978, 4.596, 18.22], [-0.278, 4.595, 18.22], [-7.024, 0.381, 19.988], [-7.02, 3.188, 19.987], [-4.323, 3.183, 19.988], [-4.324, 0.377, 20.001], [-1.63, 0.374, 19.993], [-1.628, 3.18, 19.98], [-0.277, 1.779, 21.751], [-5.68, -1.017, 21.773], [-5.657, 1.803, 21.75], [-2.972, 1.774, 21.77], [-2.995, 4.562, 21.752], [-0.276, 4.586, 21.74]]}, "structure_relaxed_in_r2scan": {"lattice_angstrom": [[0.0, 5.61, 0.0], [-8.097, -2.805, 0.0], [2.962, -1.06, 37.799]], "species": ["Cu", "Cu", "Cu", "Au", "Au", "Au", "Cu", "Cu", "Cu", "Cu", "Cu", "O", "O", "O", "O", "O", "Zn", "Zn", "Zn", "Zn", "Zn", "O", "O", "O", "O", "O", "Zn", "Zn", "Zn", "Zn", "Zn", "O", "O", "O", "O", "O", "Zn", "Zn", "Zn", "Zn", "Zn", "O", "O", "O", "O", "O", "Zn", "Zn", "Zn", "Zn", "Zn", "O", "O", "O", "O", "O", "Zn", "Zn", "Zn", "Zn", "Zn", "O", "O", "O", "O", "O", "Zn", "Zn", "Zn", "Zn", "Zn", "O", "O", "O", "O", "O", "Zn", "Zn", "Zn", "Zn", "Zn", "O", "O", "O", "Zn", "Zn", "O", "O", "Zn", "Zn", "Zn", "O", "O", "O", "Cu", "Cu", "Cu", "Cu", "Cu", "O", "Au", "Au", "Au", "Cu", "Cu", "Cu", "Cu", "Cu", "Cu", "Cu", "Cu", "Cu", "Cu", "Au", "Cu", "Au", "Cu", "Au", "Cu", "Cu", "Cu", "Cu", "Cu", "Cu", "Cu", "Au", "Cu", "Au", "Cu", "Au", "Cu", "Cu", "Cu", "Cu", "Cu", "Cu"], "cartesian_positions_angstrom": [[-1.888, 4.293, -14.342], [-4.584, 1.387, -14.332], [-7.289, -1.367, -14.263], [-4.566, -1.382, -14.293], [-1.91, 1.459, -14.274], [-7.288, 1.444, -14.249], [-3.229, 0.008, -12.599], [-5.74, 2.745, -12.558], [-5.986, -0.032, -12.564], [-0.495, 0.111, -12.553], [-0.733, 2.963, -12.546], [-4.918, 2.793, -10.774], [-1.558, 2.813, -10.768], [-3.239, -0.002, -10.686], [-0.018, 5.603, -10.67], [-6.459, -0.015, -10.676], [-3.235, 1.917, -10.25], [-4.842, -0.976, -10.104], [-1.636, 4.65, -10.09], [-6.501, 1.843, -10.072], [-8.078, -0.953, -10.072], [-3.237, 1.886, -8.218], [-4.853, -0.941, -8.125], [-1.624, 4.672, -8.115], [-6.478, 1.866, -8.103], [0.001, 1.868, -8.101], [-3.241, 0.032, -7.542], [-4.839, 2.795, -7.52], [-1.638, 2.797, -7.517], [-6.469, -0.01, -7.496], [-0.005, 5.603, -7.494], [-6.474, -0.002, -5.517], [-3.24, 0.007, -5.55], [-4.853, 2.803, -5.536], [-0.002, -0.001, -5.515], [-1.625, 2.803, -5.534], [-0.003, 1.873, -4.911], [-4.85, -0.936, -4.914], [-6.473, 1.872, -4.911], [-1.628, 4.675, -4.915], [-3.239, 1.867, -4.907], [0.0, 1.87, -2.929], [-4.858, -0.935, -2.929], [-6.478, 1.87, -2.929], [-1.619, 4.675, -2.929], [-3.239, 1.87, -2.929], [-6.478, 0.0, -2.296], [-3.239, 0.0, -2.296], [-4.858, 2.805, -2.296], [0.0, 0.0, -2.296], [-1.619, 2.805, -2.296], [-6.478, 0.0, -0.316], [-3.239, 0.0, -0.316], [-4.858, 2.805, -0.316], [0.0, 0.0, -0.316], [-1.619, 2.805, -0.316], [0.0, 1.87, 0.316], [-4.858, -0.935, 0.316], [-6.478, 1.87, 0.316], [-1.619, 4.675, 0.316], [-3.239, 1.87, 0.316], [0.0, 1.87, 2.296], [-4.858, -0.935, 2.296], [-6.478, 1.87, 2.296], [-1.619, 4.675, 2.296], [-3.239, 1.87, 2.296], [-6.478, 0.0, 2.929], [-3.239, 0.0, 2.929], [-4.858, 2.805, 2.929], [0.0, 0.0, 2.929], [-1.619, 2.805, 2.929], [-6.471, 0.011, 4.918], [-3.267, -0.003, 4.918], [-4.868, 2.816, 4.918], [0.025, -0.002, 4.918], [-1.62, 2.791, 4.907], [0.014, 1.878, 5.519], [-4.884, -0.943, 5.574], [-6.456, 1.862, 5.573], [-1.621, 4.676, 5.442], [-3.255, 1.878, 5.517], [-8.077, -0.946, 7.508], [-3.258, 1.859, 7.504], [-1.619, 4.697, 7.432], [-3.233, -0.008, 7.974], [-8.104, 2.797, 7.979], [-4.872, -0.933, 7.582], [-6.465, 1.872, 7.582], [-1.62, 2.802, 8.088], [-6.498, 0.004, 8.278], [-4.838, 2.806, 8.274], [-1.624, 3.052, 9.956], [-4.698, 2.779, 10.193], [-6.639, -0.016, 10.198], [-1.625, 4.735, 10.546], [-5.471, -1.282, 11.15], [-5.874, 1.532, 11.165], [-0.095, 1.904, 10.851], [-3.144, 1.896, 10.848], [-1.616, 0.805, 11.181], [-7.038, 3.163, 12.878], [-4.306, 0.346, 12.873], [-1.628, 3.264, 12.946], [-7.04, 0.329, 13.026], [-4.312, 3.126, 13.022], [-1.626, 0.363, 13.089], [-0.276, 1.784, 14.698], [-5.658, -1.045, 14.674], [-5.691, 1.758, 14.667], [-2.974, 1.785, 14.696], [-3.004, 4.582, 14.701], [-0.246, 4.582, 14.703], [-7.023, 0.368, 16.455], [-7.013, 3.186, 16.464], [-4.327, 3.174, 16.451], [-4.331, 0.383, 16.457], [-1.624, 0.373, 16.434], [-1.628, 3.186, 16.482], [-0.279, 1.772, 18.222], [-5.671, -1.016, 18.222], [-5.674, 1.774, 18.223], [-2.976, 1.77, 18.223], [-2.979, 4.598, 18.218], [-0.273, 4.593, 18.223], [-7.022, 0.382, 20.0], [-7.016, 3.192, 19.99], [-4.323, 3.185, 19.992], [-4.324, 0.378, 19.999], [-1.629, 0.374, 20.007], [-1.629, 3.182, 19.987], [-0.276, 1.78, 21.75], [-5.677, -1.015, 21.769], [-5.651, 1.804, 21.747], [-2.974, 1.775, 21.764], [-2.999, 4.568, 21.752], [-0.273, 4.59, 21.738]]}}, {"contact_face": "(111)", "contact_strains_percent": [6.2, 6.2], "area_angstrom2": 27.3, "formula": "Au8Cu20O25Zn24", "electron_barrier_eV": 0.05, "hole_barrier_eV": 2.45, "interface_energy_J_per_m2": 1.14, "rough_electron_barrier_at_the_opposite_face_eV": 0.92, "k_mesh": [6, 6, 1], "largest_force_eV_per_angstrom": 0.046, "relaxation_settled": true, "thickest_mixed_layer_angstrom": 0.0, "contact_atoms": 28, "contact_atoms_over_3.6_angstrom_from_the_semiconductors": 19, "structure_from_the_learned_potential": {"lattice_angstrom": [[0.0, 5.61, 0.0], [-4.858, -2.805, 0.0], [1.8, -0.642, 35.855]], "species": ["Cu", "Cu", "Au", "Cu", "Au", "Au", "Cu", "Cu", "O", "O", "O", "Zn", "Zn", "Zn", "O", "O", "O", "Zn", "Zn", "Zn", "O", "O", "O", "Zn", "Zn", "Zn", "O", "O", "O", "Zn", "Zn", "Zn", "O", "O", "O", "Zn", "Zn", "Zn", "O", "O", "O", "Zn", "Zn", "Zn", "O", "O", "O", "Zn", "Zn", "Zn", "O", "O", "O", "Zn", "Zn", "Zn", "O", "Cu", "Cu", "Cu", "Au", "Cu", "Cu", "Cu", "Au", "Cu", "Cu", "Cu", "Au", "Cu", "Cu", "Cu", "Au", "Cu", "Cu", "Cu", "Au"], "cartesian_positions_angstrom": [[-1.95, 3.53, -14.983], [-4.195, 2.16, -14.95], [-1.775, 0.596, -14.893], [-4.215, -0.858, -14.847], [-0.278, 3.55, -12.986], [-2.696, 2.291, -12.846], [-0.244, 0.627, -12.702], [-2.832, -0.528, -12.694], [-0.018, 0.05, -10.78], [-3.204, -0.04, -10.772], [-1.62, 2.806, -10.622], [-3.267, 1.85, -10.149], [-1.587, 4.678, -10.089], [-4.841, -0.911, -10.091], [-3.257, 1.862, -8.16], [-4.848, -0.933, -8.116], [-1.614, -0.924, -8.114], [-1.632, 2.799, -7.537], [-4.852, 2.808, -7.499], [-3.235, 0.006, -7.5], [-3.238, 0.003, -5.524], [0.002, 0.002, -5.524], [-1.622, 2.805, -5.545], [-0.005, 1.874, -4.913], [-1.619, 4.67, -4.913], [-3.236, 1.872, -4.908], [0.0, 1.87, -2.929], [-1.619, 4.675, -2.929], [-3.239, 1.87, -2.929], [-3.239, 0.0, -2.296], [0.0, 0.0, -2.296], [-1.619, 2.805, -2.296], [-3.239, 0.0, -0.316], [0.0, 0.0, -0.316], [-1.619, 2.805, -0.316], [0.0, 1.87, 0.316], [-1.619, 4.675, 0.316], [-3.239, 1.87, 0.316], [0.0, 1.87, 2.296], [-1.619, 4.675, 2.296], [-3.239, 1.87, 2.296], [-3.239, 0.0, 2.929], [0.0, 0.0, 2.929], [-1.619, 2.805, 2.929], [-3.24, -0.001, 4.929], [-0.001, -0.001, 4.902], [-1.621, 2.804, 4.921], [-0.006, 1.855, 5.522], [-1.608, 4.677, 5.522], [-3.25, 1.878, 5.522], [-1.584, -0.93, 7.515], [-3.264, 1.898, 7.514], [-0.015, 1.834, 7.514], [-1.622, 2.803, 8.081], [-3.242, -0.002, 8.04], [-0.002, -0.001, 8.31], [-3.242, -0.001, 10.002], [-4.17, 1.582, 10.604], [-1.409, 0.019, 10.608], [-4.151, -1.592, 10.609], [-1.625, 2.807, 10.703], [-3.246, 2.807, 12.743], [-0.816, 4.213, 12.743], [-0.812, 1.409, 12.747], [-3.242, 0.004, 12.769], [-0.016, 2.812, 14.784], [-2.43, -1.409, 14.783], [-2.431, 1.419, 14.782], [-0.005, 0.004, 14.802], [-1.64, 0.01, 16.838], [-4.053, 1.402, 16.85], [-4.051, -1.391, 16.844], [-1.624, 2.809, 16.837], [-3.246, 2.82, 18.889], [-0.805, 1.388, 18.889], [-0.841, 4.24, 18.878], [-3.244, -0.002, 18.918]]}, "structure_relaxed_in_r2scan": {"lattice_angstrom": [[0.0, 5.61, 0.0], [-4.858, -2.805, 0.0], [1.77, -0.665, 35.845]], "species": ["Cu", "Cu", "Au", "Cu", "Au", "Au", "Cu", "Cu", "O", "O", "O", "Zn", "Zn", "Zn", "O", "O", "O", "Zn", "Zn", "Zn", "O", "O", "O", "Zn", "Zn", "Zn", "O", "O", "O", "Zn", "Zn", "Zn", "O", "O", "O", "Zn", "Zn", "Zn", "O", "O", "O", "Zn", "Zn", "Zn", "O", "O", "O", "Zn", "Zn", "Zn", "O", "O", "O", "Zn", "Zn", "Zn", "O", "Cu", "Cu", "Cu", "Au", "Cu", "Cu", "Cu", "Au", "Cu", "Cu", "Cu", "Au", "Cu", "Cu", "Cu", "Au", "Cu", "Cu", "Cu", "Au"], "cartesian_positions_angstrom": [[-1.945, 3.537, -15.011], [-4.143, 2.198, -14.971], [-1.752, 0.589, -14.86], [-4.182, -0.877, -14.852], [-0.24, 3.574, -13.046], [-2.655, 2.324, -12.845], [-0.23, 0.616, -12.688], [-2.824, -0.5, -12.677], [-0.038, 0.044, -10.773], [-3.222, -0.051, -10.762], [-1.649, 2.792, -10.613], [-3.29, 1.84, -10.143], [-1.605, 4.663, -10.095], [-4.864, -0.915, -10.099], [-3.269, 1.854, -8.153], [-4.856, -0.938, -8.117], [-1.621, -0.929, -8.114], [-1.64, 2.794, -7.543], [-4.861, 2.805, -7.498], [-3.243, -0.001, -7.5], [-3.241, -0.0, -5.521], [-0.002, -0.001, -5.52], [-1.626, 2.802, -5.549], [-0.009, 1.873, -4.913], [-1.622, 4.667, -4.914], [-3.238, 1.871, -4.909], [0.0, 1.87, -2.929], [-1.619, 4.675, -2.929], [-3.239, 1.87, -2.929], [-3.239, 0.0, -2.296], [0.0, 0.0, -2.296], [-1.619, 2.805, -2.296], [-3.239, 0.0, -0.316], [0.0, 0.0, -0.316], [-1.619, 2.805, -0.316], [0.0, 1.87, 0.316], [-1.619, 4.675, 0.316], [-3.239, 1.87, 0.316], [0.0, 1.87, 2.296], [-1.619, 4.675, 2.296], [-3.239, 1.87, 2.296], [-3.239, 0.0, 2.929], [0.0, 0.0, 2.929], [-1.619, 2.805, 2.929], [-3.24, -0.0, 4.923], [-0.002, 0.0, 4.892], [-1.621, 2.805, 4.912], [-0.007, 1.855, 5.53], [-1.605, 4.678, 5.533], [-3.252, 1.882, 5.531], [-1.577, -0.932, 7.516], [-3.268, 1.909, 7.512], [-0.024, 1.832, 7.512], [-1.624, 2.804, 8.107], [-3.242, 0.002, 8.028], [-0.004, 0.002, 8.34], [-3.242, 0.011, 9.979], [-4.162, 1.589, 10.624], [-1.414, 0.014, 10.627], [-4.148, -1.576, 10.61], [-1.632, 2.801, 10.715], [-3.251, 2.819, 12.752], [-0.811, 4.22, 12.748], [-0.803, 1.412, 12.753], [-3.24, 0.011, 12.779], [-0.021, 2.809, 14.788], [-2.425, -1.418, 14.785], [-2.423, 1.431, 14.783], [-0.006, 0.006, 14.796], [-1.637, 0.008, 16.835], [-4.051, 1.403, 16.847], [-4.05, -1.4, 16.846], [-1.623, 2.805, 16.849], [-3.268, 2.82, 18.882], [-0.791, 1.359, 18.874], [-0.837, 4.254, 18.867], [-3.24, -0.007, 18.915]]}}], "notes_on_the_results": {"known_limit": "This design's search didn't favour stoichiometric faces.", "notes": ["in cell 1 the two interfaces together hold much more O than the semiconductor's formula gives, as the search could add and remove atoms; a real contact with less O to draw on could have another barrier", "the chemical potentials given are in the middle of the range that the two crystals allow; the search could add or remove atoms at those, as if from a reservoir, and the interface energy includes what that gained; had the two crystals been their only source, with pure elements left over, the same cells would give about 2.0 J/m², or less if those elements reacted in turn", "at electron barriers under 0.37 eV the Fermi level is inside r²SCAN's own conduction band, whose electrons may hold the barrier up"]}, "run_times": ["structure search with the learned potential PET-MAD, 2 runs (77 to 136 atoms): 237 to 775 s each on 16 vCPUs (AMD EPYC, Intel Xeon).", "r²SCAN relaxation in our DFT code, 2 runs (77 to 136 atoms): 79 to 217 s each on 16 vCPUs (AMD EPYC, Intel Xeon).", "r²SCAN single point in our DFT code (136 atoms): 929 s on 16 vCPUs (AMD EPYC).", "r²SCAN single point in our DFT code (77 atoms): 91 s on 16 vCPUs (AMD EPYC)."]}